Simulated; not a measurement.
{"formula": "Cd3(AsO4)2", "space_group": "P2_1/c", "property": "point defect", "of": {"defect": "Eu on Cd's site", "site": ["Cd", "4e", 0.0513, 0.1165, 0.1557]}, "method": {"name": "r²SCAN supercell at one k-point, searched from several starting structures in PBEsol, corrected for its size, and set against HSE06's band edges", "program": "VASP 6.6.1, with our DFT code for the band edges and the permittivity, and pydefect 0.10.1 for the correction", "known_error": "Levels of a 4f shell weren't checked against measurement, but in r²SCAN Eu's lay 1.1 and 2.9 eV nearer the valence band, in two crystals, than an empirical model of spectra puts them; formation energies were 0.5 eV off for Schottky and Frenkel pairs, nearly all in halides, and a like calculation of neutral oxygen vacancies was 0.8 eV off."}, "notes": ["Each charge's spin was set by Hund's rule. Only the nearest neighbours are listed, so longer bonds may be left out.", "The remaining notes are on the crystal's structure and ground state.", "The gap of an oxide of Zn, Cd, In or tetravalent Sn in r²SCAN is often half the real one."], "caution": "Some of these results are doubtful; see the notes after them.", "structure": {"cell": {"a": 9.283, "b": 12.048, "c": 6.634, "beta": 98.36}, "sites": [["Cd", "4e", 0.0513, 0.1165, 0.1557], ["Cd", "4e", 0.2817, 0.0809, 0.666], ["Cd", "4e", 0.356, 0.692, 0.6305], ["As", "4e", 0.082, 0.6366, 0.8922], ["As", "4e", 0.3931, 0.0877, 0.187], ["O", "4e", 0.0764, 0.2043, 0.5972], ["O", "4e", 0.0787, 0.5669, 0.6697], ["O", "4e", 0.1204, 0.5624, 0.1089], ["O", "4e", 0.2115, 0.7345, 0.8759], ["O", "4e", 0.2644, 0.0761, 0.9812], ["O", "4e", 0.2921, 0.1341, 0.3617], ["O", "4e", 0.47, 0.5383, 0.7518], ["O", "4e", 0.477, 0.6813, 0.3457]], "relaxed_in": "r²SCAN", "starting_structure": "a measured one from the Crystallography Open Database"}, "values": {"stable_charges": null, "transition_levels": null, "formation_energy_with_fermi_level_at_valence_band_top_eV": null, "formation_energy_with_fermi_level_in_mid_gap_eV": null}, "ground_state": {"method": "r²SCAN", "program": "our DFT code", "energy_above_hull_meV_per_atom": 0, "magnetic_order": "none"}, "notes_on_the_results": {"notes": ["Charges from +3 to −1 were calculated, in a supercell of 104 atoms whose images lie 10.6 Å apart. There, at one mean-value k-point, away from Γ, VASP relaxed 19 defect structures with PBEsol, and then, with r²SCAN, the best at each charge that the defect held. A relaxation stops, often at its first step in the second functional, once it is predicted to gain under 4 meV more in the first or 8 meV in the second, and that gain is counted. One that runs out of steps may have up to 50 meV left. The size correction (after Kumagai and Oba) uses a static permittivity of 10.3 to 11.6 by axis. Of three sites it is on the one that is lowest at a charge of +1, by 0.38 and 0.40 eV in PBEsol. Its other charges were started only there, and on another site its levels may differ.", "The band edges are HSE06's, by our DFT code, 3.5 eV apart. Aligned by the mean electrostatic potential, HSE06's valence-band top lies 0.76 eV below r²SCAN's, and its conduction-band bottom 0.39 eV above r²SCAN's, whose gap is 2.36 eV with the supercell's settings. Unless it is said below, a deep level stays put while those edges move, so its depth changes by that edge's shift.", "The defect's levels aren't settled, since at a charge of 0 a run didn't finish or didn't settle, and at a charge of +3 the whole cell rearranged. Started from the same rearrangement, the perfect supercell gains nothing that matters in PBEsol, so the rearrangement is the defect's own, and reaches too far for this cell.", "The study goes on without counting those runs of the defect, so none of the numbers below is settled. That leaves no calculated state at a charge of +3, though one there may be stable. It may lie far lower, so any formation energy below may be far too high, and any charge beyond those that were calculated is a guess. As the Fermi level rises through the gap, the defect's charge goes from +1 to 0. (+1/0) lies 2.74 eV above the valence-band top and 0.76 eV below the conduction-band bottom.", "At a charge of +1, with six unpaired electrons and 97% of the atoms' spin on one Eu, it has 8 O at 2.31 to 2.66 Å, where Cd had 6 O at 2.21 to 2.48 Å. At a charge of 0, with seven unpaired electrons and 96% of the atoms' spin on one Eu, it has 8 O at 2.38 to 2.73 Å, where Cd had 6 O at 2.21 to 2.48 Å.", "Formation energy, not settled: −1.07 eV with the Fermi level in mid-gap (−2.82 eV at the valence-band top and −0.08 eV at the conduction-band bottom), under the conditions of growth that favour the defect most, with chemical potentials, counted from the elements at 0 K, of −5.52 eV for Eu and −0.66 eV for Cd, in equilibrium with solid CdO from the Materials Project, solid Cd₃As₂O₆ (structure by analogy) and solid EuAsO₄ (structure by analogy). Where the energy is below zero, the defect would form until it had moved the Fermi level.", "At a charge of 0 the defect can capture a hole from the valence-band top, which frees 2.74 eV. Its luminescence isn't settled, since its levels aren't, so these numbers are only for information. The atoms then move, by 1.6 amu^½ Å in mass-weighted distance, and give 0.50 eV to phonons, so the emission peaks at 2.24 eV. Of that relaxation, 0.26 eV is the correction for the cell's size, mostly for the ions' polarisation beyond it. The motion and its forces are only those within the cell. By the forces that set off that motion, the phonons' mean energy is 43 meV, and so the Huang–Rhys factor is 12. That makes the band 0.35 eV wide at half its height in the cold, and 0.42 eV at 300 K. The two states' parabolas cross 2.5 eV up, which is the classical barrier to capture without light. Any error in HSE06's gap passes into these energies.", "At a charge of +3 and 0 at least one starting structure didn't settle, or rearranged the whole cell, and is left out. Where Eu has a partly filled d or f shell, its levels are less sure, since r²SCAN misplaces such a shell. Spin–orbit coupling is left out, though it is strong in the f shell of Eu.", "These further numbers aren't settled. A state at a charge of +3 isn't counted, since the whole cell rearranged. If it is counted, then by r²SCAN's own states, at +3, +2, +1, 0 and −1, the uncounted state at a charge of +3 misses being stable by 2.57 eV."]}, "run_times": {"this_property": ["Our DFT code, r²SCAN single point (52 atoms, 12 k-points): 28 s on 4 vCPUs (AMD EPYC).", "Our DFT code, HSE06 single point with band energies (52 atoms, 12 k-points, bands at 1 k-point): 5.1 min on 32 vCPUs (AMD EPYC).", "Our DFT code, r²SCAN single point with band energies (52 atoms, 45 k-points, bands at 4 k-points): 31 s on 16 vCPUs (AMD EPYC).", "Our DFT code, r²SCAN DFPT Γ-point phonons, permittivity and Born charges with their ground state (52 atoms, 24 k-points, further k-points of its own for the field's response): 10 min on 16 vCPUs (AMD EPYC).", "pydefect, finite-size charge corrections, 23 runs: 2 to 3 s each on 4 vCPUs (AMD EPYC), summing to 60 s.", "Its runs, timed or not, include those on the perfect crystal, and any on an element, but not those behind its hull of competing phases."]}}